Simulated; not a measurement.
{"formula": "La3ZnGaSe7", "space_group": "P6_3", "property": "self-trapping of a carrier as a small polaron", "of": {"carrier": "hole"}, "method": {"name": "r²SCAN+rVV10 supercell at one k-point, searched from several distortions in PBEsol, with the carrier's self-interaction avoided by taking its energy from an orbital of the distorted, neutral cell and its forces from a run with a twentieth of it", "program": "VASP 6.6.1, with our DFT code for the permittivities", "known_error": "In 34 cases in oxides and halides, of which only three were free holes, it agreed with measurement on whether a carrier traps itself."}, "notes": ["A starting distortion around a single atom was calculated for Se, and for no other element.", "Only a few of the crystal's bonds and sites were distorted, so a trap elsewhere isn't ruled out.", "The remaining notes are on the crystal's structure and ground state.", "The gap in r²SCAN+rVV10 is typically 20 to 30% too narrow, by our tests."], "structure": {"cell": {"a": 10.616, "c": 6.366}, "sites": [["La", "6c", 0.1458, 0.3744, 0], ["Zn", "2a", 0, 0, 0.4359], ["Ga", "2b", "1/3", "2/3", 0.5872], ["Se", "2b", "1/3", "2/3", 0.2146], ["Se", "6c", 0.0934, 0.5736, 0.7328], ["Se", "6c", 0.1007, 0.2547, 0.4677]], "relaxed_in": "r²SCAN+rVV10", "starting_structure": "a guess, made by putting other elements into another crystal's structure, and relaxing or resizing it with learned potentials"}, "values": {"trapping_energy_eV": 0.0}, "ground_state": {"method": "r²SCAN+rVV10", "program": "our DFT code", "energy_above_hull_meV_per_atom": 0, "magnetic_order": "none"}, "notes_on_the_results": {"notes": ["The supercell has 48 atoms, and its images lie 10.6 Å apart. In that cell, at one mean-value k-point, away from Γ, VASP relaxed five starting distortions with PBEsol, in which none bound the hole, and then the likeliest of them with r²SCAN+rVV10. In r²SCAN+rVV10, at that k-point, the undistorted cell's highest filled orbital is 85% on Se and 10% on La, counting only what lies within spheres about the atoms.", "No self-trapped hole was found. From the likeliest starting structure it spread too far to count as localised in both functionals, even when the forces that it exerts on the atoms were artificially increased. So the trapping energy is given as 0. A large polaron, wider than the cell, isn't ruled out."]}, "run_times": {"this_property": ["Our DFT code, r²SCAN single point (24 atoms, 36 k-points): 31 s on 4 vCPUs (AMD EPYC).", "Our DFT code, r²SCAN single point (24 atoms, 96 k-points): 16 s on 16 vCPUs (AMD EPYC).", "Our DFT code, r²SCAN single point with band energies, 2 runs (24 atoms, 36 k-points): 29 s (bands at 37 k-points) and 53 s (bands at 55 k-points) on 16 vCPUs (AMD EPYC).", "Our DFT code, r²SCAN single point with band energies (24 atoms, 36 k-points, bands at 6 k-points): 40 s on 4 vCPUs (AMD EPYC).", "Our DFT code, r²SCAN DFPT Γ-point phonons, permittivity and Born charges with their ground state (24 atoms, 45 k-points, further k-points of its own for the field's response): 7.8 min on 16 vCPUs (Intel Xeon).", "pydefect, finite-size charge corrections: 4 s on 4 vCPUs (AMD EPYC)."]}}